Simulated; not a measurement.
{"formula": "NaC3H2O3N3·H2O", "space_group": "P-1", "property": "electric field gradients and quadrupole couplings", "method": {"name": "r²SCAN+rVV10", "program": "dft", "known_error": "In our tests on 74 crystals, 83 quadrupole couplings of various elements lay typically 10% from the measured ones, and within 25% four times in five, though small ones can be far off."}, "notes": ["The gradients are for atoms at rest. Vzz is the tensor's principal value of largest size. A coupling is the size of eQVzz/h, for the isotope's tabulated quadrupole moment Q (Stone, IAEA, INDC(NDS)-0833, 2021). A site's number counts its element's sites in the structure's order.", "Our tests had no ²H, and no ¹⁴N in a molecule. Where water or a CH₃, NH₃ or NH₄ group turns, a measured coupling is an average, and can be far smaller.", "The remaining notes are on the crystal's structure and ground state.", "The gap in r²SCAN+rVV10 is typically 20 to 30% too narrow, by our tests."], "caution": "Some of these results are doubtful; see the notes after them.", "values": {"sites": {"Na": {"Vzz_1e21_V_per_m2": -0.32, "asymmetry": 0.69, "Vzz_axis": "at 50° to its shortest bond (to O)", "isotope": "23Na", "quadrupole_coupling_size_MHz": 0.806, "highest_NQR_line_MHz": 0.433}, "C1": {"Vzz_1e21_V_per_m2": 2.62, "asymmetry": 0.34}, "C2": {"Vzz_1e21_V_per_m2": 2.77, "asymmetry": 0.85}, "C3": {"Vzz_1e21_V_per_m2": 2.7, "asymmetry": 0.85}, "O1": {"Vzz_1e21_V_per_m2": -12.4, "asymmetry": 0.82, "isotope": "17O", "quadrupole_coupling_size_MHz": 7.65, "highest_NQR_line_MHz": 2.09}, "O2": {"Vzz_1e21_V_per_m2": -13.4, "asymmetry": 0.67, "isotope": "17O", "quadrupole_coupling_size_MHz": 8.32, "highest_NQR_line_MHz": 2.32}, "O3": {"Vzz_1e21_V_per_m2": -13.3, "asymmetry": 0.84, "isotope": "17O", "quadrupole_coupling_size_MHz": 8.21, "highest_NQR_line_MHz": 2.23}, "O4": {"Vzz_1e21_V_per_m2": -12.6, "asymmetry": 0.7, "isotope": "17O", "quadrupole_coupling_size_MHz": 7.83, "highest_NQR_line_MHz": 2.17}, "N1": {"Vzz_1e21_V_per_m2": -6.56, "asymmetry": 0.36, "isotope": "14N", "quadrupole_coupling_size_MHz": 3.24, "highest_NQR_line_MHz": 2.72}, "N2": {"Vzz_1e21_V_per_m2": -6.26, "asymmetry": 0.5, "isotope": "14N", "quadrupole_coupling_size_MHz": 3.09, "highest_NQR_line_MHz": 2.71}, "N3": {"Vzz_1e21_V_per_m2": 5.98, "asymmetry": 0.89, "isotope": "14N", "quadrupole_coupling_size_MHz": 2.96, "highest_NQR_line_MHz": 2.88}, "H1": {"Vzz_1e21_V_per_m2": 2.69, "asymmetry": 0.22, "isotope": "2H", "quadrupole_coupling_size_MHz": 0.186, "highest_NQR_line_MHz": 0.15}, "H2": {"Vzz_1e21_V_per_m2": 2.51, "asymmetry": 0.21, "isotope": "2H", "quadrupole_coupling_size_MHz": 0.174, "highest_NQR_line_MHz": 0.139}, "H3": {"Vzz_1e21_V_per_m2": 3.34, "asymmetry": 0.13, "isotope": "2H", "quadrupole_coupling_size_MHz": 0.231, "highest_NQR_line_MHz": 0.18}, "H4": {"Vzz_1e21_V_per_m2": 3.64, "asymmetry": 0.11, "isotope": "2H", "quadrupole_coupling_size_MHz": 0.252, "highest_NQR_line_MHz": 0.196}}}, "structure": {"cell": {"a": 3.474, "b": 9.087, "c": 9.129, "alpha": 91.43, "beta": 100.48, "gamma": 91.43}, "sites": [["Na", "2i", 0.1708, 0.3786, 0.3697], ["C", "2i", 0.1945, 0.9934, 0.3028], ["C", "2i", 0.2491, 0.7309, 0.3431], ["C", "2i", 0.3859, 0.8227, 0.1233], ["O", "2i", 0.1244, 0.1184, 0.346], ["O", "2i", 0.2297, 0.6328, 0.4349], ["O", "2i", 0.3999, 0.5825, 0.7946], ["O", "2i", 0.492, 0.8097, 0.0009], ["N", "2i", 0.1613, 0.8726, 0.3852], ["N", "2i", 0.3094, 0.9644, 0.1712], ["N", "2i", 0.3528, 0.7078, 0.2104], ["H", "2i", 0.0749, 0.8839, 0.4869], ["H", "2i", 0.3633, 0.0515, 0.1059], ["H", "2i", 0.4831, 0.4821, 0.8189], ["H", "2i", 0.451, 0.6443, 0.8854]], "relaxed_in": "r²SCAN+rVV10", "starting_structure": "a measured one from the Crystallography Open Database"}, "ground_state": {"method": "r²SCAN+rVV10", "program": "dft", "energy_above_hull_meV_per_atom": 5, "magnetic_order": "none"}, "notes_on_the_results": {"notes": ["Where the asymmetry is near 1, Vzz's sign and axis say little.", "The remaining notes are on the crystal's structure and ground state.", "Its volume ends 5% smaller than in the measured structure from which it began. The calculation leaves out thermal and zero-point expansion."]}, "run_times": {"this_property": ["r²SCAN+rVV10 single point with electric field gradients (30 atoms, 144 k-points): 14 s on 16 vCPUs (AMD EPYC)."]}}